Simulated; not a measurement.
{"formula": "SrCaPd2Ga4", "space_group": "Amm2", "property": "plasma frequency and Fermi velocity", "method": {"name": "r²SCAN", "program": "The DFT code and BoltzTraP2 26.3.1", "known_error": "In our tests on 28 metals, its plasma frequencies missed the measured ones by 13% in the median and were mostly too high, most of all in the magnets Fe and FeSn, at 1.7 and 2.6 times the measured."}, "notes": ["BoltzTraP2 interpolated the bands from 4060 irreducible k-points. The sums over the Fermi surface are at 300 K, without spin–orbit coupling. The plasma frequency is Drude's, unscreened. All electrons are taken to have one mean free path λ, which isn't calculated. Correlations that make electrons heavier are left out."], "structure": {"cell": {"a": 7.235, "b": 4.248, "c": 10.699}, "sites": [["Sr", "2a", 0, 0, 0], ["Ca", "2b", 0.5, 0, 0.1183], ["Pd", "2a", 0, 0, 0.2762], ["Pd", "2b", 0.5, 0, 0.8421], ["Ga", "4c", 0.1964, 0, 0.7183], ["Ga", "4c", 0.312, 0, 0.3964]], "relaxed_in": "r²SCAN", "starting_structure": "a calculated one from the Open Quantum Materials Database"}, "values": {"plasma_frequency_eV": 4.77, "rms_fermi_velocity_1e5_m_per_s": 6.29, "resistivity_times_mean_free_path_1e-16_ohm_m2": 14.8, "lowest_plasma_frequency_eV": 4.16, "highest_plasma_frequency_eV": 5.11, "resistivity_times_mean_free_path_along_best_axis_1e-16_ohm_m2": 13.1, "resistivity_times_mean_free_path_along_worst_axis_1e-16_ohm_m2": 18.2}, "ground_state": {"method": "r²SCAN", "program": "dft", "energy_above_hull_meV_per_atom": 41, "magnetic_order": "none"}, "notes_on_the_results": {"notes": ["The plasma frequency is 5.11 eV along a, 4.98 along b and 4.16 along c, with a root mean square of 4.77. On their own k-mesh, these sums have 0.45 states per eV and atom at the Fermi level.", "The resistivity times λ is 13.1 × 10⁻¹⁶ Ω m² along b, 13.9 along a and 18.2 along c, with a harmonic mean of 14.8."]}, "run_times": {"this_property": ["r²SCAN single point with band energies (8 atoms, 300 k-points, bands at 102 k-points): 38 s on 4 vCPUs (AMD EPYC).", "r²SCAN single point with band energies, 9 runs (8 atoms, 300 k-points): from 22 s (bands at 320 k-points) to 84 s (bands at 2,030 k-points) on 16 vCPUs, summing to 6.2 min.", "BoltzTraP2, band interpolation and Boltzmann transport, 4 runs (8 atoms, 6 bands): from 6 s (102 irreducible k-points) to 16 s (1,483 irreducible k-points) on 4 vCPUs (Intel Xeon), summing to 37 s.", "BoltzTraP2, band interpolation and Boltzmann transport (8 atoms, 6 bands, 4,060 irreducible k-points): 52 s on 32 vCPUs (AMD EPYC).", "Together these used 2.2 vCPU-hours."]}}